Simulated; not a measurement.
{"formula": "BaLaZnRuO6", "space_group": "I-4", "property": "orbital make-up of the electronic states", "method": {"name": "r²SCAN, with Löwdin's projections of the states", "program": "our DFT code", "known_error": "In our tests on 61 crystals, our DFT code and VASP agreed within 0.05 eV on a centre and 1 point on a share nine times in ten, but another choice of orbitals often changes a share by 10 to 60% of itself, and typically moves a centre by 0.1 eV, or by 0.3 for an early metal's d and 0.7 for a metal's p."}, "notes": ["Our DFT code projects the states on free atoms' orbitals, made orthogonal by Löwdin's method, and our own script averages over energy, so counts and shares are approximate.", "A shell's centre is the mean energy of the middle 80% of its filled states, over all its element's atoms, and its marks are the means around their 10% and 90% points. Its count includes its share of the bonds, so a formally empty shell has one too.", "What a shell has below the lowest energy that is counted, as in the 2s bands of N, O and F, is left out, so its count can be short.", "In our tests against measurement (in arXiv:1505.05245 and arXiv:2007.11150), r²SCAN put the d states of Zn and Cd 1.6 to 3.2 eV too high.", "Energies are from the valence-band top, and states are counted down to −12 eV, or −17 for Ba 5p and Zn 3d. A shell may have gaps between its marks, so its centre is a mean and needn't be a level. Weight in a distant band can pull a mark far out, and the centre too.", "The shares of the highest filled and the lowest empty state are means over any states that are degenerate with them. Those within 0.3 eV can differ, since a flatter band nearby can outweigh that state.", "The rest of the states lies in shells that aren't named, such as most elements' outer s, or in no orbital, as between the atoms. Most metals' empty p shells aren't projected on, so their neighbours' counts and shares take in part of that weight.", "The empty d shell of Ba is projected on for the shares, and not for the counts.", "The d shells of Ba and La are wide enough to take in part of the neighbours' states, so their weight in the filled states can be too high.", "The f shell of La is empty in the free atom, so its count is mixed in from other states, and its weight in the filled states depends much on the projection.", "These states are calculated without spin–orbit coupling, which would split Ba 5p.", "The remaining notes are on the crystal's structure and ground state.", "r²SCAN can choose the wrong magnetic order, or give one to a crystal that really has none."], "caution": "The crystal's structure or ground state is in some doubt; see the notes after the results.", "values": {"filled_shells": {"Ba 5p": {"electrons_per_atom": 5.9, "centre_eV": -10.56, "lower_mark_eV": -10.8, "upper_mark_eV": -8.3}, "La 5d": {"electrons_per_atom": 1.1, "centre_eV": -3.16, "lower_mark_eV": -5.9, "upper_mark_eV": -1.1}, "La 4f": {"electrons_per_atom": 0.2, "centre_eV": -2.26, "lower_mark_eV": -4.9, "upper_mark_eV": -0.8}, "Zn 3d": {"electrons_per_atom": 9.9, "centre_eV": -5.03, "lower_mark_eV": -6.0, "upper_mark_eV": -2.7}, "Ru 4d": {"electrons_per_atom": 5.6, "centre_eV": -4.06, "lower_mark_eV": -6.2, "upper_mark_eV": -0.3}, "O 2p": {"electrons_per_atom": 5.0, "centre_eV": -2.71, "lower_mark_eV": -5.7, "upper_mark_eV": -0.9}}, "shares_within_0.3_eV_of_the_valence_band_top_percent": {"O 2p": 56, "Ru 4d": 36, "La 5d": 2, "Ba 5d": 1, "Zn 3d": 1, "La 4f": 1, "the rest": 3}, "shares_within_0.3_eV_of_the_conduction_band_bottom_percent": {"Ru 4d": 61, "O 2p": 31, "La 5d": 3, "Ba 5d": 1, "La 4f": 1, "the rest": 3}, "shares_of_the_highest_filled_state_percent": {"O 2p": 56, "Ru 4d": 38, "La 5d": 2, "Ba 5d": 1, "La 4f": 1, "the rest": 2}, "shares_of_the_lowest_empty_state_percent": {"Ru 4d": 62, "O 2p": 26, "La 5d": 4, "Ba 5d": 2, "La 4f": 1, "Zn 3d": 1, "the rest": 3}}, "structure": {"cell": {"a": 5.602, "c": 8.131}, "sites": [["Ba", "2a", 0, 0, 0], ["La", "2b", 0, 0, 0.5], ["Zn", "2c", 0, 0.5, 0.25], ["Ru", "2d", 0, 0.5, 0.75], ["O", "4f", 0, 0.5, 0.5089], ["O", "8g", 0.1961, 0.2112, 0.7329]], "relaxed_in": "r²SCAN", "starting_structure": "a calculated one from the Materials Project"}, "ground_state": {"method": "r²SCAN", "program": "our DFT code", "energy_above_hull_meV_per_atom": 21, "magnetic_order": "antiferromagnetic"}, "notes_on_the_results": {"notes": ["The highest energy at which Ba 5p holds most of the states is −10.20 eV, and the next band begins 3.30 eV above that.", "The remaining notes are on the crystal's structure and ground state.", "Without a U, the gap in r²SCAN of a compound with moments on an open d shell can be several times too narrow.", "The ground state leaves out spin–orbit coupling, which is strong on Ru, and can change or remove the moments, and with them the order and any gap."]}, "run_times": {"this_property": ["Our DFT code, r²SCAN single point with density of states, 2 runs (20 atoms, 100 k-points, 700-point k-mesh for the density of states, spin-polarised): 2.7 to 3.6 min each on 16 vCPUs (AMD EPYC).", "Of these, the runs added for the analysis of the shells (methods run: r²SCAN) used 43 vCPU-minutes.", "Of these, the runs added for the analysis of the band edges (methods run: r²SCAN) used 58 vCPU-minutes.", "A calculation may also rest on runs that weren't added for it."]}}